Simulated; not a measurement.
{"formula": "CdZn3Se4", "space_group": "P-43m", "property": "Bader charges", "method": {"name": "r²SCAN, with Bader's analysis of the density", "program": "our DFT code", "known_error": "In our tests on over 100 crystals, our DFT code's and VASP's mean charges of an element differed by 0.01 e in the median, and by about 0.3 e at most, in perchlorates, where our DFT code's match a calculation with all the electrons."}, "notes": ["A Bader charge is not an oxidation state: in a salt it's usually smaller, and in an alloy it also counts how the atoms share the space.", "Our own script averages the atoms' charges, and gives any maximum of the density on a bond between two like atoms of a non-metal or metalloid to those atoms.", "The remaining notes are on the crystal's structure and ground state.", "The gap in r²SCAN is typically 20 to 30% too narrow, by our tests."], "caution": "The crystal's structure or ground state is in some doubt; see the notes after the results.", "structure": {"cell": {"a": 5.783}, "sites": [["Cd", "1a", 0, 0, 0], ["Zn", "3c", 0, 0.5, 0.5], ["Se", "4e", 0.2615, 0.2615, 0.2615]], "relaxed_in": "r²SCAN", "starting_structure": "a calculated one from the Materials Project"}, "values": {"mean_charges_e": {"Cd": 0.8, "Zn": 0.84, "Se": -0.83}, "mean_basin_volumes_Å3": {"Cd": 21.4, "Zn": 15.0, "Se": 31.8}}, "ground_state": {"method": "r²SCAN", "program": "our DFT code", "energy_above_hull_meV_per_atom": 14, "magnetic_order": "none"}, "notes_on_the_results": {"notes": ["The remaining notes are on the crystal's structure and ground state.", "Learned potentials relaxed some other structures of this formula and put them higher, and DFT didn't calculate them, so one may still be lower."]}, "run_times": {"this_property": ["Our DFT code, r²SCAN single point with Bader charges (8 atoms, 256 k-points): 9 s on 4 vCPUs (AMD EPYC)."]}}